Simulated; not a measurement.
{"formula": "Rb2Ba3Cu2Sb2S10", "space_group": "C2/m", "property": "electric field gradients and quadrupole couplings", "method": {"name": "r²SCAN+rVV10", "program": "dft", "known_error": "In our tests on 74 crystals, 83 quadrupole couplings of various elements lay typically 10% from the measured ones, and within 25% four times in five, though small ones can be far off."}, "notes": ["The gradients are for atoms at rest. Vzz is the tensor's principal value of largest size. A coupling is the size of eQVzz/h, for the isotope's tabulated quadrupole moment Q (Stone, IAEA, INDC(NDS)-0833, 2021). A site's number counts its element's sites in the structure's order.", "Spin–orbit coupling is left out, which can move the gradients at and beside Sb. In our tests it moved some heavy elements' by next to nothing, and Bi's in Bi₂Se₃ by over half.", "The remaining notes are on the crystal's structure and ground state.", "r²SCAN+rVV10 puts Cu's and Ag's filled d levels too high, so such a compound's gap is typically 0.6 to 1.1 eV too narrow, and can close."], "caution": "Some of these results are doubtful; see the notes after them.", "structure": {"cell": {"a": 15.878, "b": 7.344, "c": 9.257, "beta": 116}, "sites": [["Rb", "4i", 0.2895, 0, 0.066], ["Ba", "2a", 0, 0, 0], ["Ba", "4i", 0.1664, 0, 0.5098], ["Cu", "4h", 0, 0.2927, 0.5], ["Sb", "4i", 0.4331, 0, 0.7814], ["S", "4i", 0.3825, 0, 0.4919], ["S", "8j", 0.0653, 0.1464, 0.738], ["S", "8j", 0.1698, 0.2551, 0.2198]], "relaxed_in": "r²SCAN+rVV10", "starting_structure": "a calculated one from the Open Quantum Materials Database"}, "values": {"sites": {"Rb": {"Vzz_1e21_V_per_m2": -2.63, "asymmetry": 0.69, "isotope": "87Rb", "quadrupole_coupling_size_MHz": 8.48, "highest_NQR_line_MHz": 4.56}, "Ba1": {"Vzz_1e21_V_per_m2": -4.87, "asymmetry": 0.1, "isotope": "137Ba", "quadrupole_coupling_size_MHz": 27.8, "highest_NQR_line_MHz": 13.9}, "Ba2": {"Vzz_1e21_V_per_m2": -2.95, "asymmetry": 0.64, "isotope": "137Ba", "quadrupole_coupling_size_MHz": 16.8, "highest_NQR_line_MHz": 8.97}, "Cu": {"Vzz_1e21_V_per_m2": -2.48, "asymmetry": 0.83, "Vzz_axis": "along a", "isotope": "63Cu", "quadrupole_coupling_size_MHz": 13.2, "highest_NQR_line_MHz": 7.29}, "Sb": {"Vzz_1e21_V_per_m2": -27.2, "asymmetry": 0.05, "isotope": "121Sb", "quadrupole_coupling_size_MHz": 358, "highest_NQR_line_MHz": 107}, "S1": {"Vzz_1e21_V_per_m2": 10.3, "asymmetry": 0.03, "isotope": "33S", "quadrupole_coupling_size_MHz": 17.4, "highest_NQR_line_MHz": 8.68}, "S2": {"Vzz_1e21_V_per_m2": 25.1, "asymmetry": 0.24, "isotope": "33S", "quadrupole_coupling_size_MHz": 42.1, "highest_NQR_line_MHz": 21.3}, "S3": {"Vzz_1e21_V_per_m2": 14.0, "asymmetry": 0.06, "isotope": "33S", "quadrupole_coupling_size_MHz": 23.5, "highest_NQR_line_MHz": 11.8}}}, "ground_state": {"method": "r²SCAN+rVV10", "program": "dft", "energy_above_hull_meV_per_atom": 0, "magnetic_order": "none"}, "notes_on_the_results": {"notes": ["By Löwdin's projections, Cu's d orbitals hold 9.76 electrons, and dxy + dx²−y² − (dxz + dyz)/2 − dz² is −0.07, with z along the axis of Vzz. These counts move charge from anions to cations, so they compare only between sites with like neighbours, and to about 0.03 electron. A positive imbalance makes Vzz more positive, but uneven p orbitals, which aren't counted, often outweigh it.", "Where the asymmetry is near 1, Vzz's sign and axis say little."]}, "run_times": {"this_property": ["r²SCAN+rVV10 single point with electric field gradients (19 atoms, 100 k-points): 14 s on 16 vCPUs (AMD EPYC).", "r²SCAN+rVV10 single point (19 atoms, 100 k-points): 24 s on 16 vCPUs (AMD EPYC).", "Together these used 10 vCPU-minutes."]}}